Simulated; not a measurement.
{"material": "amorphous SiO₂/largely crystalline HfO₂ with an oxide layer of 75% Ag and 25% B", "family": "dipole layers between amorphous silica and largely crystalline hafnia", "design": {"dopant": "B", "codopant": "Ag", "share": 75}, "added_cations_1e14_per_cm2": {"Ag": 5.44, "B": 1.81}, "method": "Learned potentials made this structure. NEP89 quenched the two films, and PET-MAD relaxed them, and then, with every mass set to 25 u, melted the middle of the stack at 5000 K, held it at 3200 K for 4.5 ps, cooled it to 1400 K in 9 ps and then to 100 K, and relaxed it. r²SCAN at 500 eV (PAW, Γ point, dipole correction) then relaxed it for up to 12 steps, towards 0.12 eV/Å. Atoms tagged 0 stayed where the potentials put them, and those tagged 2 moved as one body. The undoped stacks' and crystalline oxides' values were calculated beforehand in the DFT code, with the same PAW files. A threshold shift is the vacuum step of a blank, which is the same stack with a layer of HfO₂, less this stack's.", "check_against_measurements": "This method missed its check: for six elements, differences between mean shifts were 0.32 V off, where 0.25 was allowed and predicting no change gives 0.44. That supports a large change's direction, and not its size. The other quantities are unchecked. No measured shift was compared for Ag. No measured shift was compared for B.", "limits": "There is no silicon channel, gate metal or fixed charge, and the layer was put at the interface by hand. The potentials have no explicit long-range electrostatics. PET-MAD's energies favour large dipoles more than r²SCAN's do, so it probably exaggerates differences between layers. The slab's free faces can set its gap. The melt's height is fixed by an assumed volume for each oxide, which the added thickness mostly repeats.", "note": "This is one small glass. Its step scatters from glass to glass by 0.6 to 1.2 V, depending on the layer, so only the mean of many is a prediction. A state's shares are as the DFT code divides it among the atoms, and another division would give other shares.", "zero_of_the_shifts": "The blank only adds HfO₂ to HfO₂, which should shift nothing, yet its vacuum step lies 0.26 ± 0.05 V from that of the stack with no layer, for an unknown cause. So the zero of these shifts is unsure by about that much, and those from the blank were mostly more negative than the measured ones.", "threshold_shift_of_all_cells_V": {"mean": -0.777, "standard_error": 0.094, "cells": 124, "mean_from_the_stack_with_no_layer": -0.51}, "r2SCAN": {"vacuum_step_hafnia_less_silica_eV": -0.414, "slab_gap_eV": 2.038, "highest_filled_state_shares": {"O": 0.38, "Si": 0.0, "Hf": 0.03, "Ag": 0.59, "B": 0.0}, "lowest_empty_state_shares": {"O": 0.37, "Si": 0.01, "Hf": 0.05, "Ag": 0.56, "B": 0.01}, "threshold_shift_V": -1.44, "largest_force_left_eV_per_angstrom": 0.34, "dopants": {"Ag": {"effective_coordination_number": 2.87, "oxygen_bond_angstrom": 2.298, "share_of_its_oxygens_on_Si": 0.25, "share_of_its_oxygens_on_Hf": 0.81}, "B": {"effective_coordination_number": 2.93, "oxygen_bond_angstrom": 1.368, "share_of_its_oxygens_on_Si": 0.5, "share_of_its_oxygens_on_Hf": 0.5}}, "Si_O_Si_bridges": 44, "oxygens_on_one_Si": 8, "O_O_bonds": 0}, "structure_from_the_learned_potentials": {"cell_angstrom": [10.5, 10.5, 29.0], "elements": "O O O O O O O O O O Si O O Si O Si O Si Si Si O O Si O Si Si O O O O O O O O O Si Si Si Si O O O O Si Si Si Si O O O O O O Si O Si Si Si O Si Si O O O Si O O O O O O O Hf O O Hf O O O Hf Hf O Hf O Hf Hf Hf Hf O Hf O O Hf O O O Hf Hf Hf O O O O O O O O O O O O Hf Hf O Hf Hf O O O Hf O O Hf O O O O O Hf O O O O O O Hf O O Hf O O O O Hf Ag Ag B O Ag Ag B Ag Ag O O O O O", "tags": "00000010100110011001011100111000000101111111001101010010101110101011111111121122221111221121212211222221111222121122121111112121212212212211222211111111111111", "positions_angstrom": [[5.554, 1.892, 6.443], [6.562, 4.452, 5.935], [10.26, 9.547, 7.88], [0.335, 1.472, 8.999], [4.855, 10.169, 7.808], [3.696, 0.195, 5.467], [4.018, 8.831, 16.716], [0.95, 10.071, 5.554], [1.652, 8.706, 12.678], [6.982, 8.707, 7.908], [5.445, 3.518, 6.737], [3.45, 7.128, 13.708], [4.542, 0.706, 11.461], [2.313, 3.588, 6.371], [0.058, 5.784, 8.146], [3.42, 6.98, 9.549], [0.903, 6.264, 13.022], [0.138, 5.9, 6.532], [1.889, 1.726, 8.603], [4.533, 7.452, 12.526], [4.656, 7.613, 8.713], [1.829, 7.477, 9.418], [1.839, 7.43, 13.606], [8.052, 5.193, 12.094], [2.177, 0.62, 5.927], [10.296, 10.442, 9.209], [3.337, 2.568, 12.576], [9.708, 1.581, 14.759], [6.154, 3.236, 12.183], [8.821, 9.131, 5.85], [3.919, 3.954, 6.279], [5.776, 3.847, 8.327], [0.394, 7.495, 6.182], [2.238, 0.575, 7.535], [6.264, 9.827, 5.667], [5.608, 10.035, 11.648], [7.304, 8.705, 6.295], [3.081, 1.396, 11.512], [1.296, 5.906, 9.247], [8.847, 10.197, 9.975], [7.728, 3.63, 9.984], [6.478, 5.893, 10.213], [3.833, 7.145, 11.106], [1.228, 4.921, 12.164], [7.601, 5.665, 6.377], [6.919, 4.729, 9.131], [7.632, 3.633, 11.603], [4.905, 9.018, 12.689], [7.612, 5.646, 8.0], [2.857, 4.825, 12.352], [9.173, 5.46, 5.931], [7.163, 10.296, 12.082], [2.057, 3.175, 7.918], [10.387, 9.056, 6.338], [0.858, 9.786, 10.268], [5.102, 0.3, 6.323], [7.182, 6.482, 11.575], [5.566, 8.991, 8.673], [2.923, 5.474, 9.04], [0.866, 9.86, 11.88], [5.878, 3.036, 13.812], [7.103, 7.134, 5.84], [5.956, 6.68, 12.644], [1.957, 2.213, 5.505], [8.451, 9.512, 11.421], [1.336, 4.87, 6.021], [5.81, 9.362, 10.194], [8.043, 7.882, 11.392], [0.513, 3.724, 12.909], [0.794, 5.177, 10.612], [2.754, 1.758, 9.971], [8.656, 2.624, 12.245], [1.303, 3.001, 18.139], [10.155, 1.741, 17.511], [7.896, 9.5, 19.023], [1.377, 7.25, 22.001], [6.958, 1.537, 17.641], [1.316, 7.098, 19.89], [8.377, 5.884, 23.476], [10.127, 4.585, 23.105], [4.88, 2.001, 22.004], [4.88, 5.882, 23.473], [10.287, 5.848, 19.447], [9.987, 4.059, 18.602], [0.573, 5.722, 16.111], [9.362, 3.292, 13.972], [6.625, 9.834, 23.103], [6.63, 4.588, 23.104], [7.026, 7.014, 17.43], [8.405, 2.805, 18.263], [6.626, 8.361, 21.711], [9.966, 6.605, 17.528], [1.376, 1.999, 22.005], [1.556, 10.271, 15.668], [1.376, 8.69, 23.526], [8.375, 0.632, 23.48], [6.665, 0.504, 19.36], [10.173, 0.282, 16.143], [10.125, 9.836, 23.104], [3.128, 3.111, 21.719], [10.127, 3.111, 21.717], [8.374, 8.691, 23.523], [4.881, 3.441, 23.53], [2.801, 9.45, 18.602], [1.554, 4.089, 16.44], [0.123, 9.191, 17.631], [4.673, 5.223, 18.217], [4.874, 0.632, 23.476], [10.127, 8.361, 21.714], [3.127, 8.362, 21.714], [4.944, 1.752, 19.906], [8.377, 7.249, 21.998], [3.096, 6.104, 19.215], [7.211, 3.61, 14.565], [4.876, 7.25, 21.999], [3.128, 4.585, 23.106], [2.981, 1.901, 17.733], [1.378, 5.88, 23.474], [4.827, 7.096, 19.888], [6.456, 6.069, 19.118], [1.495, 1.77, 19.857], [1.822, 4.576, 19.3], [1.94, 8.634, 16.847], [8.547, 9.53, 16.113], [8.378, 3.442, 23.53], [8.247, 1.812, 19.903], [10.124, 5.832, 21.518], [5.032, 9.99, 18.639], [8.377, 1.999, 22.005], [7.22, 4.315, 18.643], [1.376, 3.439, 23.533], [3.12, 0.583, 21.519], [2.258, 6.682, 17.4], [3.127, 5.834, 21.519], [10.123, 0.583, 21.52], [3.235, 0.839, 19.4], [4.877, 8.69, 23.527], [6.624, 0.584, 21.519], [8.602, 8.264, 17.691], [8.471, 6.842, 19.735], [1.374, 0.631, 23.478], [6.629, 5.833, 21.516], [6.63, 3.112, 21.716], [3.126, 9.837, 23.104], [4.202, 5.199, 15.996], [7.154, 5.335, 15.96], [3.563, 3.84, 12.948], [5.447, 1.592, 14.367], [6.91, 0.249, 15.269], [10.436, 10.082, 19.628], [4.084, 9.34, 17.946], [5.071, 3.005, 17.523], [3.478, 0.811, 15.061], [1.284, 7.496, 15.143], [9.792, 9.756, 12.345], [9.557, 4.908, 15.211], [1.816, 0.64, 12.199], [4.522, 4.074, 13.941]]}, "structure_after_r2SCAN": {"cell_angstrom": [10.5, 10.5, 29.0], "elements": "O O O O O O O O O O Si O O Si O Si O Si Si Si O O Si O Si Si O O O O O O O O O Si Si Si Si O O O O Si Si Si Si O O O O O O Si O Si Si Si O Si Si O O O Si O O O O O O O Hf O O Hf O O O Hf Hf O Hf O Hf Hf Hf Hf O Hf O O Hf O O O Hf Hf Hf O O O O O O O O O O O O Hf Hf O Hf Hf O O O Hf O O Hf O O O O O Hf O O O O O O Hf O O Hf O O O O Hf Ag Ag B O Ag Ag B Ag Ag O O O O O", "tags": "00000010100110011001011100111000000101111111001101010010101110101011111111121122221111221121212211222221111222121122121111112121212212212211222211111111111111", "positions_angstrom": [[5.554, 1.892, 6.443], [6.562, 4.452, 5.935], [10.26, 9.547, 7.88], [0.335, 1.472, 8.999], [4.855, 10.169, 7.808], [3.696, 0.195, 5.467], [4.433, 9.389, 16.428], [0.95, 10.071, 5.554], [1.714, 8.784, 12.692], [6.982, 8.707, 7.908], [5.445, 3.518, 6.737], [3.556, 7.19, 13.693], [4.582, 0.774, 11.473], [2.313, 3.588, 6.371], [0.058, 5.784, 8.146], [3.417, 7.008, 9.552], [0.986, 6.37, 13.163], [0.138, 5.9, 6.532], [1.889, 1.726, 8.603], [4.604, 7.508, 12.491], [4.656, 7.613, 8.713], [1.849, 7.551, 9.352], [1.959, 7.553, 13.681], [8.169, 5.256, 12.019], [2.177, 0.62, 5.927], [10.296, 10.442, 9.209], [3.366, 2.67, 12.507], [9.83, 1.9, 14.875], [6.221, 3.384, 12.101], [8.821, 9.131, 5.85], [3.919, 3.954, 6.279], [5.776, 3.847, 8.327], [0.394, 7.495, 6.182], [2.238, 0.575, 7.535], [6.264, 9.827, 5.667], [5.648, 10.1, 11.627], [7.304, 8.705, 6.295], [3.115, 1.457, 11.495], [1.279, 5.988, 9.26], [8.852, 10.225, 9.96], [7.806, 3.657, 9.934], [6.499, 5.902, 10.204], [3.845, 7.217, 11.095], [1.257, 5.078, 12.198], [7.601, 5.665, 6.377], [6.919, 4.729, 9.131], [7.725, 3.686, 11.555], [4.965, 9.069, 12.656], [7.612, 5.646, 8.0], [2.88, 4.923, 12.28], [9.173, 5.46, 5.931], [7.203, 10.353, 12.047], [2.057, 3.175, 7.918], [10.387, 9.056, 6.338], [0.87, 9.791, 10.263], [5.102, 0.3, 6.323], [7.244, 6.521, 11.534], [5.566, 8.991, 8.673], [2.892, 5.495, 9.096], [0.906, 9.91, 11.875], [5.968, 3.258, 13.737], [7.103, 7.134, 5.84], [6.019, 6.724, 12.598], [1.957, 2.213, 5.505], [8.487, 9.555, 11.416], [1.336, 4.87, 6.021], [5.814, 9.406, 10.178], [8.086, 7.929, 11.356], [0.523, 3.876, 12.911], [0.753, 5.395, 10.676], [2.793, 1.757, 9.937], [8.696, 2.668, 12.265], [2.022, 3.459, 17.952], [10.916, 2.196, 17.429], [8.387, 9.959, 18.94], [2.087, 7.752, 21.863], [7.671, 2.114, 17.457], [2.031, 7.572, 19.74], [9.086, 6.386, 23.339], [10.837, 5.086, 22.968], [5.589, 2.502, 21.866], [5.589, 6.383, 23.335], [11.044, 6.316, 19.317], [10.715, 4.739, 17.94], [0.714, 5.802, 16.117], [9.368, 3.49, 13.962], [7.335, 10.335, 22.965], [7.339, 5.09, 22.966], [7.674, 7.341, 17.366], [9.15, 3.276, 18.082], [7.335, 8.863, 21.573], [10.768, 7.241, 17.492], [2.086, 2.501, 21.867], [1.928, 10.423, 15.497], [2.085, 9.192, 23.388], [9.085, 1.133, 23.342], [7.296, 1.056, 19.182], [10.69, 0.615, 16.133], [10.835, 10.337, 22.966], [3.838, 3.612, 21.581], [10.837, 3.613, 21.58], [9.084, 9.192, 23.385], [5.59, 3.943, 23.392], [3.398, 10.0, 18.408], [2.179, 4.54, 16.171], [0.657, 9.701, 17.645], [5.444, 5.424, 18.438], [5.583, 1.133, 23.338], [10.837, 8.862, 21.576], [3.837, 8.864, 21.576], [5.626, 2.234, 19.772], [9.086, 7.751, 21.86], [3.873, 6.484, 19.162], [7.256, 3.973, 14.457], [5.586, 7.751, 21.861], [3.838, 5.086, 22.968], [3.699, 2.428, 17.577], [2.087, 6.382, 23.336], [5.53, 7.6, 19.76], [7.165, 6.44, 19.127], [2.209, 2.316, 19.704], [2.361, 5.052, 19.174], [2.393, 8.874, 16.856], [9.076, 9.878, 16.094], [9.088, 3.944, 23.392], [8.974, 2.267, 19.724], [10.834, 6.334, 21.38], [5.626, 10.634, 18.236], [9.087, 2.5, 21.867], [8.158, 4.784, 18.785], [2.086, 3.94, 23.395], [3.829, 1.085, 21.381], [3.245, 7.109, 17.358], [3.837, 6.336, 21.381], [10.832, 1.084, 21.382], [3.917, 1.329, 19.246], [5.586, 9.191, 23.389], [7.334, 1.085, 21.381], [9.165, 8.661, 17.711], [9.186, 7.372, 19.633], [2.084, 1.132, 23.34], [7.338, 6.335, 21.378], [7.339, 3.614, 21.578], [3.835, 10.338, 22.966], [4.309, 5.595, 15.863], [7.265, 5.717, 15.874], [3.602, 3.942, 12.876], [5.729, 1.792, 14.33], [7.36, 0.594, 15.272], [11.075, 10.626, 19.532], [4.619, 9.94, 17.63], [5.778, 3.56, 17.218], [3.813, 0.946, 14.926], [1.536, 7.657, 15.243], [9.829, 9.807, 12.335], [9.66, 5.006, 15.314], [1.832, 0.715, 12.161], [4.571, 4.197, 13.839]]}, "run_times": ["melt and quench of 2 cells with the learned potential PET-MAD, 64 runs (158 atoms): 3,214 to 6,331 s each on 4 vCPUs (AMD EPYC, Intel Xeon).", "r²SCAN relaxation, 126 runs (158 atoms): 135 to 856 s each on 16 vCPUs (AMD EPYC, Intel Xeon).", "HSE06 single point, 4 runs (158 atoms): 378 to 540 s each on 16 vCPUs (AMD EPYC)."]}